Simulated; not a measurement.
{"formula": "CuNbO3", "space_group": "R-3c", "property": "electronic permittivity and Born charges", "method": {"name": "HSE06 perturbation theory, with the ions held, on the structure from r²SCAN", "program": "dft", "known_error": "In our tests of HSE06 on 19 crystals without moments, the electronic permittivity was typically 2% from the measured one, and at worst 35% too low."}, "notes": ["The indices and the reflectance, at normal incidence, hold well below the gap and above the vibrations, and the polarisability is by Clausius and Mossotti's relation. A single permittivity is a mean over directions, and the single index and the reflectance follow from the mean electronic permittivity. The principal indices are listed lowest first, and the birefringence is their spread.", "Tensors have x along a and y in the plane of a and b, and a Born tensor is that of the atom at its site's listed position, with a row for each direction of the field.", "The remaining notes are on the crystal's structure and ground state.", "r²SCAN binds monovalent Cu in oxides too weakly against divalent Cu and the metal, by about 0.1 eV for each Cu atom in our test against measurement. So it makes Cu₂O unstable against CuO and Cu, though the real one is stable.", "r²SCAN puts Cu's and Ag's filled d levels too high, so such a compound's gap is typically 0.8 to 1.5 eV too narrow, and can close."], "caution": "Some of these results are doubtful; see the notes after them.", "structure": {"cell": {"a": 5.179, "c": 14.231}, "sites": [["Cu", "6a", 0, 0, 0.25], ["Nb", "6b", 0, 0, 0], ["O", "18e", 0.3809, 0, 0.25]], "relaxed_in": "r²SCAN", "starting_structure": "a calculated one from the Open Quantum Materials Database"}, "values": {"electronic_permittivity": 7.82, "refractive_index": 2.8, "principal_refractive_indices": [2.786, 2.801, 2.801], "birefringence": 0.016, "reflectance_below_the_gap": 0.224, "electronic_polarisability_Å3_per_formula_unit": 9.13, "electronic_permittivity_tensor": [[7.85, 0, 0], [0, 7.85, 0], [0, 0, 7.76]], "born_charges_e": [{"site": "Cu", "mean": 0.84, "tensor": [[0.79, 0, 0], [0, 0.79, 0], [0, 0, 0.94]]}, {"site": "Nb", "mean": 9.17, "tensor": [[8.84, -1.37, 0], [1.37, 8.84, 0], [0, 0, 9.82]]}, {"site": "O", "mean": -3.34, "tensor": [[-1.99, 0, 0], [0, -4.43, -2.14], [0, -2.4, -3.59]]}]}, "ground_state": {"method": "r²SCAN", "program": "dft", "energy_above_hull_meV_per_atom": 81, "magnetic_order": "none"}, "notes_on_the_results": {"notes": ["Where the gap without exact exchange is narrow or closed, as it is here, HSE06's electronic permittivity can be far off.", "The structure's stability wasn't tested in HSE06. In r²SCAN a vibration at Γ is imaginary, at 119i cm⁻¹.", "The remaining notes are on the crystal's structure and ground state.", "Another structure of this formula, a measured one (COD 1530352) in space group C2/m, lies 48 meV per atom below the crystal."]}, "run_times": {"this_property": ["HSE06 single point (10 atoms, 108 k-points): 27 s on 16 vCPUs (Intel Xeon).", "HSE06 DFPT permittivity and Born charges with their ground state (10 atoms, 108 k-points, 600-point k-mesh for the field's response in a reduced basis, 1,152-point k-mesh for the sum of the electric susceptibility, 3×3×3 k-mesh for the exact exchange in that response): 16 min on 16 vCPUs (Intel Xeon).", "Together these used 4.3 vCPU-hours."]}}